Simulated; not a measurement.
{"formula": "ScRhGe", "space_group": "Pnma", "property": "electric field gradients and quadrupole couplings", "method": {"name": "r²SCAN", "program": "dft", "known_error": "In our tests on 74 crystals, 83 quadrupole couplings of various elements lay typically 10% from the measured ones, and within 25% four times in five, though small ones can be far off."}, "notes": ["The gradients are for atoms at rest. Vzz is the tensor's principal value of largest size. A coupling is the size of eQVzz/h, for the isotope's tabulated quadrupole moment Q (Stone, IAEA, INDC(NDS)-0833, 2021)."], "caution": "Some of these results are doubtful; see the notes after them.", "structure": {"cell": {"a": 6.548, "b": 4.128, "c": 7.387}, "sites": [["Sc", "4c", 0.0113, 0.25, 0.1956], ["Rh", "4c", 0.1557, 0.25, 0.5625], ["Ge", "4c", 0.2783, 0.25, 0.8867]], "relaxed_in": "r²SCAN", "starting_structure": "a calculated one from the Materials Project"}, "values": {"sites": {"Sc": {"Vzz_1e21_V_per_m2": -1.7, "asymmetry": 0.55, "Vzz_axis": "towards a neighbouring Rh", "isotope": "45Sc", "quadrupole_coupling_size_MHz": 9.05, "highest_NQR_line_MHz": 1.88}, "Rh": {"Vzz_1e21_V_per_m2": 4.68, "asymmetry": 0.77}, "Ge": {"Vzz_1e21_V_per_m2": 4.87, "asymmetry": 0.4, "isotope": "73Ge", "quadrupole_coupling_size_MHz": 23.1, "highest_NQR_line_MHz": 3.8}}}, "ground_state": {"method": "r²SCAN", "program": "dft", "energy_above_hull_meV_per_atom": 0, "magnetic_order": "none"}, "notes_on_the_results": {"notes": ["At Rh and Ge, a coarser mesh of k-points may change the gradient by up to a quarter, or by 0.04 × 10²¹ V/m² where it is small."]}, "run_times": {"this_property": ["r²SCAN single point with electric field gradients, 2 runs (12 atoms): 8 s (450 k-points) and 10 s (924 k-points) on 16 vCPUs (AMD EPYC)."]}}